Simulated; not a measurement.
{"series": "The residual resistivity of Ru (hcp) with Ag on sites of Ru", "what_changes": "their number", "about": "These values are gathered from the members' own records, and the series may have further members that aren't given here. A pair of members is compared in the methods that have both. The methods disagree on it if two put it in opposite orders, each by more than any stated margin, and it's otherwise too close to tell if one is within that margin. Signs are counted likewise. A percentage is null where the mean size is within the margin. Agreement between methods doesn't show that they're right.", "quantities": [{"quantity": "the residual resistivity, in µΩ·cm", "methods_and_checks": ["The Kubo–Greenwood formula on plane-wave DFT in VASP, with our own extrapolation from an added scattering rate η to none, in three random supercells of about 200 sites, with their atoms at rest after relaxations by a learned potential and then PBEsol. The cells' scatter leaves a value unsure by several per cent or more, in all the methods alike, so close members' order is unsure. We didn't calculate whether a crystal would hold so much disorder. We compared about 680 of our results with about 3 defects for each 100 sites, in PBEsol, with the dilute limit by another method and program, which they needn't match exactly. In hosts with ample carriers, about 530 defects with no spin gave a median of 0.99 times that limit, with four fifths between 0.78 and 1.22 times, and all between 0.3 and 2.5. Another 70 weak scatterers, whose limit is under 5 µΩ·cm, gave 0.8 to 2.3 times, and 34 that were run with spin 0.2 to 1.9. In semimetals and other hosts with few carriers, 46 gave 0.1 to 3.3 times. That leaves out the cases that we call unresolved and ten whose guests lay in another place, and no larger amount was compared. The functionals share these errors, so their spread is no bound on them. This method narrowly passed its lab check on crystals. r²SCAN (or PBEsol, for three with moments) was off by a factor of 1.32 on average, where our limit for passing is 1.35, against the measured residual resistivities of 21 crystals with 2 to 26% of vacancies or solutes. It gave 0.6 to 1.3 times the measured value, but 3.5 times for one nitride whose perfect crystal is unstable. It put in the right order all ten pairs that differ only in amount, and whose measured values differ by over 20%. None had interstitials or exchanged atoms, and none was of NiAl, TiN, Ru, Mo, Rh or Ir."], "members": [{"member": "3.1 for each 100 of all its sites", "r²SCAN": 12.2, "PBEsol": 12.0, "LDA": 12.0}, {"member": "6.2 for each 100 of all its sites", "r²SCAN": 24.9, "PBEsol": 25.2, "LDA": 24.7}, {"member": "12.0 for each 100 of all its sites", "r²SCAN": 48.6, "PBEsol": 49.0, "LDA": 48.2}], "agreement": {"margin": 2.0, "all methods": {"on_each_member's_sign": {"agree": 3, "disagree": 0}, "on_each_pair's_order": {"agree": 3, "disagree": 0}}, "PBEsol against r²SCAN": {"on_each_member's_sign": {"agree": 3, "disagree": 0}, "on_each_pair's_order": {"agree": 3, "disagree": 0}, "mean_difference": 0.167, "mean_absolute_difference_as_percent_of_the_mean_size": 1.1, "mean_absolute_difference_in_changes_between_members_as_percent_of_their_mean_size": 1.6}, "LDA against r²SCAN": {"on_each_member's_sign": {"agree": 3, "disagree": 0}, "on_each_pair's_order": {"agree": 3, "disagree": 0}, "mean_difference": -0.267, "mean_absolute_difference_as_percent_of_the_mean_size": 0.9, "mean_absolute_difference_in_changes_between_members_as_percent_of_their_mean_size": 0.5}}}]}